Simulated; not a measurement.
{"formula": "KLi2SrH5", "space_group": "P4/mmm", "property": "effective masses", "method": {"name": "r²SCAN without spin–orbit coupling or phonons, as the bare bands' conductivity masses, averaged over each edge's carriers at 300 K", "program": "The DFT code and BoltzTraP2 26.3.1", "known_error": "In our tests against HSE06 with spin–orbit coupling, r²SCAN's mean masses were 8% off for the electrons of 12 semiconductors and 13% off for the holes of nine, which were mostly too light."}, "notes": ["A carrier's mass is the harmonic mean over directions.", "The distance to the next band is the least at one k-point, among the states within 0.1 eV of the edge.", "Values are capped at 50 mₑ. A heavier mass is only rough, and the interpolation's noise can make it far too light.", "The remaining notes are on the crystal's structure and ground state.", "The gap in r²SCAN is typically 20 to 30% too narrow, by our tests."], "values": {"electron_mass_mₑ": 0.82, "electron_masses_by_direction_mₑ": {"in the ab plane": 0.55, "along c": "over 50"}, "electron_density_of_states_mass_mₑ": 1.7, "effective_density_of_conduction_states_at_300_K_per_cm3": 5.7e+19, "conduction_bottom_at": "A", "distance_to_the_next_conduction_band_eV": 2.02, "hole_mass_mₑ": 0.55, "hole_masses_by_direction_mₑ": {"in the ab plane": 0.38, "along c": 3.5}, "hole_density_of_states_mass_mₑ": 0.74, "effective_density_of_valence_states_at_300_K_per_cm3": 1.6e+19, "valence_top_at": "Γ", "distance_to_the_next_valence_band_eV": 1.32}, "structure": {"cell": {"a": 3.999, "c": 7.779}, "sites": [["K", "1a", 0, 0, 0], ["Li", "2h", 0.5, 0.5, 0.2334], ["Sr", "1b", 0, 0, 0.5], ["H", "1c", 0.5, 0.5, 0], ["H", "4i", 0, 0.5, 0.3048]], "relaxed_in": "r²SCAN", "starting_structure": "a calculated one from the Alexandria database"}, "ground_state": {"method": "r²SCAN", "program": "dft", "energy_above_hull_meV_per_atom": 38, "magnetic_order": "none"}, "notes_on_the_results": {"notes": ["Electrons, whose edge lies at A: 0.55 mₑ in the ab plane and 130 along c, with a harmonic mean of 0.82. Their density-of-states mass, with all bands and valleys, is 1.73 mₑ. At the edge's own wavevector, the next band lies 2.78 eV higher. Among the states within 0.1 eV of the edge, that vertical distance falls to about 2.02 eV."]}, "run_times": {"this_property": ["r²SCAN single point with band energies, 3 runs (9 atoms, 64 k-points): from 7 s (bands at 75 k-points) to 9 s (bands at 134 k-points) on 4 vCPUs (Intel Xeon), summing to 24 s.", "r²SCAN single point with band energies, 3 runs (9 atoms, 64 k-points): from 6 s (bands at 320 k-points) to 9 s (bands at 230 k-points) on 16 vCPUs (Intel Xeon), summing to 21 s.", "BoltzTraP2, band interpolation and Boltzmann transport (9 atoms, 2 bands, 455 irreducible k-points): 14 s on 4 vCPUs (AMD EPYC).", "Together these used 8.1 vCPU-minutes."]}}